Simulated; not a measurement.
{"formula": "Ba4Pd3ThO12", "space_group": "R-3m", "property": "relaxed structure and formation energy", "method": {"name": "r²SCAN", "program": "our DFT code", "known_error": "On oxides and halides in our tests, it missed measured formation enthalpies by 0.07 eV per atom and volumes by 1% on average. Its competing phases and elements may have used any of our builds. Put on one zero, their energies agreed within 0.13 meV per atom in nine of ten, but about one magnetic run in fifty ended in another state."}, "notes": ["A learned potential took the relaxation's first steps, and DFT finished it. No distortion of lower symmetry was looked for, except any that an order of spins or orbitals brings, so the crystal may be unstable against one.", "The values with spin–orbit coupling rest on a further run, with no atom moved. All the others leave it out. In our tests on ThN and ThTe, the coupling raised the formation energy by 0.01 eV per atom in our DFT code, but by 0.06 and 0.03 in VASP.", "The hull is built from a list of measured and predicted phases of these elements, in the same method. Most of those were relaxed by a learned potential and then loosely by DFT, which in a few left the potential's cell as it was.", "In our tests the cohesive energies of 22 transition metals missed by 0.4 eV per atom on average, and a compound carries its elements' errors in proportion.", "In our tests the cohesive energies of Th to Cm missed by up to 1 eV per atom.", "A label such as Ba1 counts that element's sites, in the structure's order.", "The formation energy is relative to bcc Ba, fcc Pd (ferromagnetic in r²SCAN, unlike the real metal; the moments lower that metal by about 10 meV per Pd atom), fcc Th and O₂ molecules.", "Our list of phases has no other structure of this formula, so none was compared.", "Thorium has no stable isotope, so this crystal is radioactive.", "In our tests on compounds of Rh, Ir, Pd, Pt or Au with oxygen or a halogen, the gap in r²SCAN was typically 30 to 50% narrower than HSE06's, which may itself be too wide."], "structure": {"cell": {"a": 5.87, "c": 30.585}, "sites": [["Ba", "6c", 0, 0, 0.2217], ["Ba", "6c", 0, 0, 0.3705], ["Pd", "3a", 0, 0, 0], ["Pd", "6c", 0, 0, 0.0861], ["Th", "3b", 0, 0, 0.5], ["O", "18h", 0.1525, 0.8475, 0.9579], ["O", "18h", 0.1592, 0.8408, 0.1221]], "relaxed_in": "r²SCAN", "before_relaxation": {"source": "a guess, made by putting other elements into another crystal's structure, and relaxing or resizing it with learned potentials", "space_group": "R-3m", "cell": {"a": 5.874, "c": 30.522}, "sites": [["Ba", "6c", 0, 0, 0.2221], ["Ba", "6c", 0, 0, 0.3701], ["Pd", "3a", 0, 0, 0], ["Pd", "6c", 0, 0, 0.0861], ["Th", "3b", 0, 0, 0.5], ["O", "18h", 0.1533, 0.8467, 0.9582], ["O", "18h", 0.16, 0.84, 0.1221]]}}, "values": {"formation_energy_eV_per_atom": -2.164, "energy_above_hull_meV_per_atom": 4, "cohesive_energy_eV_per_atom": 5.19, "band_gap_eV": 2.19, "gap_is_direct": false, "least_direct_gap_eV": 2.23, "density_g_per_cm3": 7.05, "volume_Å3_per_atom": 15.21, "magnetic_order": "none", "formation_energy_with_spin_orbit_eV_per_atom": -2.17, "band_gap_with_spin_orbit_eV": 2.16, "least_direct_gap_with_spin_orbit_eV": 2.21, "dimensions_of_bonding": 3, "is_polar": false, "nearest_neighbours_Å": {"Pd–O": 1.96, "Th–O": 2.23, "Ba–O": 2.81}, "neighbours": {"Ba1": "12 O (3 at 2.81, 6 at 2.95 and 3 at 3.45 Å) [BaO₁₂ cuboctahedron]", "Ba2": "12 O (6 at 2.94, 3 at 3.04 and 3 at 3.14 Å) [BaO₁₂ anticuboctahedron]", "Pd1 and Pd2": "6 O at 1.96 to 2.05 Å [PdO₆ octahedron, angles 82 to 96°]", "Th": "6 O at 2.23 Å [ThO₆ octahedron, angles 87 to 93°]", "O1": "2 Pd at 2.02 and 2.05 Å (81° apart) and 4 Ba (1 at 2.81, 2 at 2.94 and 1 at 3.04 Å)", "O2": "1 Pd at 1.96 Å, 1 Th at 2.23 Å and 4 Ba (2 at 2.95, 1 at 3.14 and 1 at 3.45 Å)"}, "shortest_distances_of_other_pairs_Å": {"Pd–Pd": 2.63, "Ba–Pd": 3.48, "Ba–Th": 3.78}, "lowest_mixture_of_other_formulas": [{"formula": "BaPdO3", "space_group": "P6_3cm", "share_of_atoms": 0.583, "formation_energy_eV_per_atom": -1.664, "structure_is_by_analogy": true}, {"formula": "Ba5Pd2O9", "space_group": "P321", "share_of_atoms": 0.267, "formation_energy_eV_per_atom": -2.133, "structure_is_by_analogy": true}, {"formula": "ThO2", "space_group": "Fm-3m", "share_of_atoms": 0.15, "formation_energy_eV_per_atom": -4.194, "structure_is_from": "the Materials Project"}], "energy_above_that_mixture_meV_per_atom": 4}, "notes_on_the_results": {"notes": ["Through its 12 O, Ba1 shares faces with 7 Ba, 4 Pd and 3 Th, and corners with 9 Ba and 3 Pd. Through its 12 O, Ba2 shares faces with 7 Ba, 6 Pd and 1 Th, and corners with 9 Ba and 3 Pd. Through its 6 O, Pd1 shares faces with 6 Ba and 2 Pd, and corners with 6 Ba. Through its 6 O, Pd2 shares faces with 7 Ba and 1 Pd, and corners with 3 Ba and 3 Th. Through its 6 O, Th shares faces with 8 Ba, and corners with 6 Pd.", "The relaxed crystal is itself among the listed phases, one built by analogy with a form of Ba₄CeMn₃O₁₂.", "No moments survive from a start with parallel spins.", "The band gap is indirect, from the zone-boundary point k = (0, 0.5, 1) to Γ. The least direct gap lies at a point near k = (0, 0.36, 1.25). Here k is in the reciprocal axes of the conventional cell."]}, "run_times": {"relaxation_and_ground_state": ["The learned potential PET-MAD, first guess at the structure, which DFT may not use (20 atoms): 18 s on 4 vCPUs (AMD EPYC).", "Our DFT code, r²SCAN single point, 3 runs (20 atoms): from 15 s (25 k-points) to 41 s (196 k-points) on 4 vCPUs (Intel Xeon), summing to 82 s.", "Our DFT code, r²SCAN relaxation (20 atoms, 32 k-points, 5 steps): 30 s on 4 vCPUs (Intel Xeon).", "Our DFT code, r²SCAN single point with band energies, 2 runs (20 atoms, 32 k-points): 6 s (bands at 40 k-points) and 11 s (bands at 48 k-points) on 16 vCPUs.", "Our DFT code, r²SCAN+SOC single point with band energies (20 atoms, 25 k-points, bands at 10 k-points): 18 s on 16 vCPUs (Intel Xeon).", "Together these used 18 vCPU-minutes."]}}